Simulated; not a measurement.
{"formula": "ScCoNi", "space_group": "Imma", "property": "relaxed structure and formation energy", "method": {"name": "r²SCAN", "program": "dft", "known_error": "On magnetic metals in our tests, it missed measured formation enthalpies by 0.08 eV per atom and volumes by 2% on average. Its competing phases and elements may have used any of our builds. Put on one zero, their energies agreed within 0.13 meV per atom in nine of ten, but about one magnetic run in fifty ended in another state."}, "notes": ["A learned potential took the relaxation's first steps, and DFT finished it. No distortion of lower symmetry was looked for, except any that an order of spins or orbitals brings, so the crystal may be unstable against one.", "The hull is built from a list of measured and predicted phases of these elements, in the same method. Most of those were relaxed by a learned potential and then loosely by DFT, which in a few left the potential's cell as it was.", "In our tests the cohesive energies of 22 transition metals missed by 0.4 eV per atom on average, and a compound carries its elements' errors in proportion.", "The states at the Fermi level are averaged over about 0.1 eV.", "The formation energy is relative to hcp Sc (ferromagnetic in r²SCAN, unlike the real metal; the moments lower that metal by about 40 meV per Sc atom), ferromagnetic fcc Co (lower in r²SCAN than its usual form) and ferromagnetic fcc Ni.", "Our list of phases has no other structure of this formula, so none was compared.", "r²SCAN puts the magnetic metals Cr, Fe and Co too low in energy beside many of their compounds, so one that has been made can seem unstable, most of all where that element is among its competing phases. In our tests, the formation energies of CoSb, Co₂P, Zr₂Co, HfCo₂, FeGe, FeSi and Cr₃Si lay about 0.1 to 0.2 eV per atom above measured ones, but those of Pt's alloys with Cr or Fe (CrPt₃, FePt, FePt₃ and Fe₃Pt) lay about as far below.", "r²SCAN can give a metal moments that are too large, or that the real one lacks, and can choose the wrong order."], "values": {"formation_energy_eV_per_atom": -0.355, "energy_above_hull_meV_per_atom": 35, "cohesive_energy_eV_per_atom": 4.82, "band_gap_eV": 0.0, "states_at_fermi_level_per_eV_per_atom": 0.72, "unenhanced_sommerfeld_coefficient_mJ_per_K2_per_mol_of_atoms": 1.71, "density_g_per_cm3": 6.66, "volume_Å3_per_atom": 13.51, "magnetic_order": "ferromagnetic", "kind_of_order_is_decided_in_this_method": true, "net_moment_μB_per_formula_unit": 1.08, "dimensions_of_bonding": 3, "is_polar": false, "nearest_neighbours_Å": {"Co–Co": 2.36, "Ni–Ni": 2.44, "Sc–Ni": 2.79}, "neighbours": {"Sc": "6 Ni (4 at 2.79 and 2 at 2.93 Å), 6 Co (4 at 2.85 and 2 at 2.88 Å) and 4 Sc (2 at 2.97 and 2 at 2.99 Å)", "Co": "2 Co at 2.36 Å, 4 Ni at 2.45 Å and 6 Sc (4 at 2.85 and 2 at 2.88 Å) [icosahedron]", "Ni": "2 Ni at 2.44 Å, 4 Co at 2.45 Å and 6 Sc (4 at 2.79 and 2 at 2.93 Å) [icosahedron]"}, "lowest_mixture_of_other_formulas": [{"formula": "Sc2Co3Ni", "space_group": "R-3m", "share_of_atoms": 0.667, "formation_energy_eV_per_atom": -0.341, "structure_is_from": "Alexandria"}, {"formula": "ScNi2", "space_group": "Fd-3m", "share_of_atoms": 0.333, "formation_energy_eV_per_atom": -0.488, "structure_is_from": "the Materials Project"}], "energy_above_that_mixture_meV_per_atom": 35}, "structure": {"cell": {"a": 4.716, "b": 4.872, "c": 7.058}, "sites": [["Sc", "4e", 0, 0.25, 0.6223], ["Co", "4c", 0.25, 0.25, 0.25], ["Ni", "4a", 0, 0, 0]], "relaxed_in": "r²SCAN", "before_relaxation": {"source": "a calculated one from the Alexandria database", "space_group": "Imma", "cell": {"a": 4.794, "b": 4.882, "c": 7.022}, "sites": [["Sc", "4e", 0, 0.25, 0.6226], ["Co", "4c", 0.25, 0.25, 0.25], ["Ni", "4a", 0, 0, 0]]}}, "notes_on_the_results": {"notes": ["The relaxed crystal is itself among the listed phases, one from Alexandria."]}, "run_times": {"relaxation_and_ground_state": ["The learned potential PET-OMat, first guess at the structure, which DFT may not use (6 atoms): 10 s on 4 vCPUs (AMD EPYC).", "r²SCAN single point, 7 runs: from 7 s (6 atoms, 384 k-points, light settings) to 60 s (12 atoms, 192 k-points, spin-polarised, light settings) on 4 vCPUs, summing to 3.5 min.", "r²SCAN single point, 6 runs (spin-polarised): from 12 s (12 atoms, 192 k-points, light settings) to 34 s (12 atoms, 576 k-points) on 16 vCPUs (AMD EPYC), summing to 1.9 min.", "r²SCAN relaxation, 2 runs (spin-polarised): 12 s (6 atoms, 8×8×8 k-mesh, 5 steps) and 34 s (12 atoms, 240 k-points, 6 steps) on 16 vCPUs (AMD EPYC).", "r²SCAN single point (6 atoms, 384 k-points, spin-polarised, light settings): 3.9 min on 4 vCPUs (AMD EPYC).", "r²SCAN single point (12 atoms, 192 k-points, spin-polarised, light settings): 13 s on 16 vCPUs (AMD EPYC).", "r²SCAN relaxation (12 atoms, 240 k-points, spin-polarised, 8 steps): 3.1 min on 16 vCPUs (AMD EPYC).", "r²SCAN single point with band energies (6 atoms, 1,152 k-points, bands at 433 k-points, spin-polarised): 20 s on 16 vCPUs (AMD EPYC).", "Together these used 2.2 vCPU-hours."]}}